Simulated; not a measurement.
{"formula": "Rb2KZnCl5", "space_group": "I4/mcm", "property": "orbital make-up of the electronic states", "method": {"name": "r²SCAN+rVV10, with Löwdin's projections of the states", "program": "our DFT code", "known_error": "In our tests on 61 crystals, our DFT code and VASP agreed within 0.05 eV on a centre and 1 point on a share nine times in ten, but another choice of orbitals often changes a share by 10 to 60% of itself, and typically moves a centre by 0.1 eV, or by 0.3 for an early metal's d and 0.7 for a metal's p."}, "notes": ["Our DFT code projects the states on free atoms' orbitals, made orthogonal by Löwdin's method, and our own script averages over energy, so counts and shares are approximate.", "A shell's centre is the mean energy of the middle 80% of its filled states, over all its element's atoms, and its marks are the means around their 10% and 90% points. Its count includes its share of the bonds, so a formally empty shell has one too.", "In our tests against measurement (in arXiv:1505.05245 and arXiv:2007.11150), r²SCAN put the d states of Zn and Cd 1.6 to 3.2 eV too high.", "Energies are from the valence-band top, and states are counted down to −17 eV. A shell may have gaps between its marks, so its centre is a mean and needn't be a level. Weight in a distant band can pull a mark far out, and the centre too.", "The shares of the highest filled and the lowest empty state are means over any states that are degenerate with them. Those within 0.3 eV can differ, since a flatter band nearby can outweigh that state.", "These states are calculated without spin–orbit coupling, which would split Rb 4p.", "The remaining notes are on the crystal's structure and ground state.", "The gap of a halide in r²SCAN+rVV10 is typically 25 to 35% too narrow, by our tests."], "caution": "Some of these results are doubtful; see the notes after them.", "structure": {"cell": {"a": 8.577, "c": 14.032}, "sites": [["Rb", "8h", 0.1575, 0.6575, 0], ["K", "4a", 0, 0, 0.25], ["Zn", "4b", 0, 0.5, 0.25], ["Cl", "4c", 0, 0, 0], ["Cl", "16l", 0.149, 0.649, 0.3457]], "relaxed_in": "r²SCAN+rVV10", "starting_structure": "a calculated one from the Alexandria database"}, "values": {"filled_shells": {"Rb 4p": {"electrons_per_atom": 6.0, "centre_eV": -8.69, "lower_mark_eV": -8.9, "upper_mark_eV": -8.5}, "K 3p": {"electrons_per_atom": 6.0, "centre_eV": -11.89, "lower_mark_eV": -11.9, "upper_mark_eV": -11.8}, "Zn 3d": {"electrons_per_atom": 10.0, "centre_eV": -5.22, "lower_mark_eV": -5.3, "upper_mark_eV": -3.8}, "Cl 3p": {"electrons_per_atom": 5.7, "centre_eV": -1.33, "lower_mark_eV": -3.2, "upper_mark_eV": -0.1}}, "shares_within_0.3_eV_of_the_valence_band_top_percent": {"Cl 3p": 97, "the rest": 3}, "shares_within_0.3_eV_of_the_conduction_band_bottom_percent": {"Cl 3p": 9, "the rest": 91}, "shares_of_the_highest_filled_state_percent": {"Cl 3p": 98, "the rest": 2}, "shares_of_the_lowest_empty_state_percent": {"Cl 3p": 6, "the rest": 94}}, "ground_state": {"method": "r²SCAN+rVV10", "program": "our DFT code", "energy_above_hull_meV_per_atom": 20, "magnetic_order": "none"}, "notes_on_the_results": {"notes": ["The highest energy at which Rb 4p holds most of the states is −8.45 eV, and the next band begins 3.10 eV above that. The highest energy at which K 3p holds most of the states is −11.80 eV, and the next band begins 2.85 eV above that.", "The rest of the states lies in shells that aren't named, such as most elements' outer s, or in no orbital, as between the atoms. At the conduction-band bottom it is so large that the named shells are a poor description. Most metals' empty p shells aren't projected on, so their neighbours' counts and shares take in part of that weight."]}, "run_times": {"this_property": ["Our DFT code, r²SCAN+rVV10 single point with density of states (18 atoms, 4×4×4 k-mesh, 8×8×8 k-mesh for the density of states): 15 s on 16 vCPUs (AMD EPYC)."]}}